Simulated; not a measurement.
{"formula": "Sr2Mo3As3", "space_group": "P-6m2", "property": "relaxed structure and formation energy", "method": {"name": "r²SCAN", "program": "dft", "known_error": "On compounds other than oxides and halides in our tests, it missed measured formation enthalpies by 0.06 eV per atom and volumes by 1.6% on average. Its competing phases and elements may have used any of our builds. Put on one zero, their energies agreed within 0.13 meV per atom in nine of ten, but about one magnetic run in fifty ended in another state."}, "notes": ["A learned potential took the relaxation's first steps, and DFT finished it. No distortion of lower symmetry was looked for, except any that an order of spins or orbitals brings, so the crystal may be unstable against one.", "The hull is built from a list of measured and predicted phases of these elements, in the same method. Most of those were relaxed by a learned potential and then loosely by DFT, which in a few left the potential's cell as it was.", "In our tests the cohesive energies of 22 transition metals missed by 0.4 eV per atom on average, and a compound carries its elements' errors in proportion.", "The states at the Fermi level are averaged over about 0.1 eV.", "A label such as Sr1 counts that element's sites, in the structure's order.", "Our list of phases has no other structure of this formula, so none was compared."], "values": {"formation_energy_eV_per_atom": -0.771, "energy_above_hull_meV_per_atom": 0, "cohesive_energy_eV_per_atom": 4.41, "band_gap_eV": 0.0, "states_at_fermi_level_per_eV_per_atom": 0.12, "unenhanced_sommerfeld_coefficient_mJ_per_K2_per_mol_of_atoms": 0.29, "density_g_per_cm3": 6.31, "volume_Å3_per_atom": 22.64, "magnetic_order": "none", "dimensions_of_bonding": 3, "is_polar": false, "nearest_neighbours_Å": {"Mo–Mo": 2.65, "Mo–As": 2.71, "Sr–As": 3.04}, "neighbours": {"Sr1": "6 As at 3.32 Å [SrAs₆ trigonal prism]", "Sr2": "6 As (2 at 3.04 and 4 at 3.23 Å) [SrAs₆ trigonal prism]", "Mo1": "6 Mo (2 at 2.69 and 4 at 2.71 Å) and 4 As (2 at 2.71 and 2 at 2.74 Å)", "Mo2": "6 Mo (2 at 2.65 and 4 at 2.71 Å) and 4 As (2 at 2.71 and 2 at 2.75 Å)", "As1": "4 Mo (2 at 2.71 and 2 at 2.75 Å) and 4 Sr at 3.23 Å", "As2": "4 Mo (2 at 2.71 and 2 at 2.74 Å) and 4 Sr (2 at 3.04 and 2 at 3.32 Å)"}, "shortest_distances_of_other_pairs_Å": {"Sr–Mo": 3.52, "Sr–Sr": 3.8}, "lowest_mixture_of_other_formulas": [{"formula": "SrAs", "space_group": "P-62m", "share_of_atoms": 0.5, "formation_energy_eV_per_atom": -1.291, "structure_is_from": "the Materials Project"}, {"formula": "Mo5As4", "space_group": "I4/m", "share_of_atoms": 0.281, "formation_energy_eV_per_atom": -0.315, "structure_is_from": "the Materials Project"}, {"formula": "Mo", "share_of_atoms": 0.219}], "energy_above_that_mixture_meV_per_atom": -37}, "structure": {"cell": {"a": 9.675, "c": 4.468}, "sites": [["Sr", "1a", 0, 0, 0], ["Sr", "3k", 0.2026, 0.7974, 0.5], ["Mo", "3j", 0.7593, 0.2407, 0], ["Mo", "3k", 0.5755, 0.4245, 0.5], ["As", "3j", 0.4802, 0.5198, 0], ["As", "3k", 0.8536, 0.1464, 0.5]], "relaxed_in": "r²SCAN", "before_relaxation": {"source": "a guess, made by putting other elements into another crystal's structure, and relaxing or resizing it with learned potentials", "space_group": "P-6m2", "cell": {"a": 9.633, "c": 4.486}, "sites": [["Sr", "1a", 0, 0, 0], ["Sr", "3k", 0.202, 0.798, 0.5], ["Mo", "3j", 0.761, 0.239, 0], ["Mo", "3k", 0.5746, 0.4254, 0.5], ["As", "3j", 0.4815, 0.5185, 0], ["As", "3k", 0.8523, 0.1477, 0.5]]}}, "notes_on_the_results": {"notes": ["Through its 6 As, Sr1 shares faces with 2 Sr, edges with 6 Sr and 3 Mo, and corners with 18 Mo. Through its 6 As, Sr2 shares faces with 2 Mo, edges with 6 Sr and 4 Mo, and corners with 6 Sr (Sr–As–Sr 130 to 151°) and 10 Mo. Through its 4 As, Mo1 shares edges with 5 Sr and 4 Mo, and corners with 6 Sr and 4 Mo (Mo–As–Mo 60 to 109°). Through its 4 As, Mo2 shares faces with 2 Sr, edges with 4 Mo, and corners with 10 Sr and 4 Mo (Mo–As–Mo 58 to 109°).", "The formation energy is relative to fcc Sr (ferromagnetic in r²SCAN, unlike the real metal; the moments lower that metal by about 8 meV per Sr atom), bcc Mo and black As (not its usual form).", "The relaxed crystal is itself among the listed phases, one built by analogy with a form of K₂Mo₃As₃.", "No lower state came from starting with parallel spins.", "Its electrons could fill whole bands, but these overlap the next by at least 0.72 eV."]}, "run_times": {"relaxation_and_ground_state": ["The learned potential PET-MAD, first guess at the structure, which DFT may not use (16 atoms): 12 s on 4 vCPUs (AMD EPYC).", "r²SCAN single point, 5 runs (16 atoms): from 45 s (128 k-points, light settings) to 92 s (275 k-points) on 4 vCPUs (Intel Xeon), summing to 6.0 min.", "r²SCAN relaxation (16 atoms, 144 k-points, 6 steps): 13 s on 16 vCPUs (AMD EPYC).", "r²SCAN single point with band energies (16 atoms, 144 k-points, bands at 88 k-points): 17 s on 16 vCPUs (AMD EPYC).", "Together these used 33 vCPU-minutes."]}}